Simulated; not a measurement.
{"formula": "RuIn3", "space_group": "P4_2/mnm", "property": "the gap and the moments in a hybrid functional", "method": {"name": "a hybrid functional, starting from the crystal as relaxed in r²SCAN", "program": "dft", "settings": {"hybrid": "r2SCAN0"}, "run_in": "r²SCAN0", "as_run": ["The DFT code calculated the crystal as relaxed in r²SCAN, with no atom moved, in r²SCAN0, which has 25% exact exchange at every range, with the rest of exchange and correlation from r²SCAN."], "in_general": "Bands and any moments are made self-consistent in the hybrid from the ground state's magnetic order, with atoms held and without spin–orbit coupling. The less a crystal screens, the more exact exchange it needs. In our tests against 125 nonmagnetic solids' measured gaps, HSE06 was mostly nearer where PBE0 gave under 5 eV, which averaged 0.5 too wide. PBE0 was nearer above. Beyond 6.5 eV both fell short. The DFT code gives the levels and the moments, and our own scripts find the band edges among them."}, "notes": ["The DFT code calculated the crystal as relaxed in r²SCAN, with no atom moved, in r²SCAN0, which has 25% exact exchange at every range, with the rest of exchange and correlation from r²SCAN."], "structure": {"cell": {"a": 7.023, "c": 7.298}, "sites": [["Ru", "4f", 0.1561, 0.1561, 0], ["In", "4c", 0, 0.5, 0], ["In", "8j", 0.3449, 0.3449, 0.2636]], "relaxed_in": "r²SCAN", "starting_structure": "a calculated one from the Materials Project"}, "values": {"band_gap_by_r²SCAN0_in_eV": 1.29}, "notes_on_the_results": {"notes": ["Band gap (r²SCAN0): 1.29 eV, indirect, from a point near k = (0.46, 0.42, 0.5) to a point near k = (0, 0, 0.4). The least direct gap is 1.82 eV, at a point near k = (0.36, 0, 0.25). r²SCAN's own gap is 0.39 eV, and its least direct gap is 0.77 eV. Here k is in the reciprocal axes of the conventional cell."]}, "run_times": {"this_calculation": ["r²SCAN0 single point (16 atoms, 54 k-points): 39 s on 16 vCPUs (Intel Xeon).", "r²SCAN0 single point with band energies (16 atoms, 54 k-points, bands at 10 k-points): 2.4 min on 16 vCPUs (AMD EPYC).", "Together these used 49 vCPU-minutes."]}}